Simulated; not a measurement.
{"formula": "Cd3In2Se6", "space_group": "R3", "property": "relaxed structure and formation energy", "method": {"name": "r²SCAN+rVV10", "program": "dft"}, "notes": ["A learned potential took the relaxation's first steps, and DFT finished it. No distortion of lower symmetry was looked for, except any that an order of spins or orbitals brings, so the crystal may be unstable against one.", "The hull is built from a list of measured and predicted phases of these elements, in the same method. Most of those were relaxed by a learned potential and then loosely by DFT, which in a few left the potential's cell as it was.", "A label such as In1 counts that element's sites, in the structure's order.", "The formation energy is relative to hcp Cd, fcc In and trigonal Se.", "Our list of phases has no other structure of this formula, so none was compared.", "The relaxed crystal is itself among the listed phases, one from the Materials Project.", "The gap in r²SCAN+rVV10 is typically 20 to 30% too narrow, by our tests."], "structure": {"cell": {"a": 7.308, "c": 20.548}, "sites": [["Cd", "9b", 0.0021, 0.3068, 0], ["In", "3a", 0, 0, 0.1659], ["In", "3a", 0, 0, 0.4987], ["Se", "3a", 0, 0, 0.2927], ["Se", "3a", 0, 0, 0.6258], ["Se", "3a", 0, 0, 0.9389], ["Se", "9b", 0.0156, 0.3498, 0.4617]], "relaxed_in": "r²SCAN+rVV10", "before_relaxation": {"source": "a calculated one from the Materials Project", "space_group": "R3", "cell": {"a": 7.485, "c": 20.862}, "sites": [["Cd", "9b", 0.0052, 0.3143, 0], ["In", "3a", 0, 0, 0.1634], ["In", "3a", 0, 0, 0.4997], ["Se", "3a", 0, 0, 0.2907], ["Se", "3a", 0, 0, 0.627], ["Se", "3a", 0, 0, 0.9446], ["Se", "9b", 0.0114, 0.3437, 0.4623]]}}, "values": {"formation_energy_eV_per_atom": -0.697, "energy_above_hull_meV_per_atom": 21, "cohesive_energy_eV_per_atom": 3.01, "band_gap_eV": 1.2, "gap_is_direct": true, "least_direct_gap_eV": 1.2, "density_g_per_cm3": 5.46, "volume_Å3_per_atom": 28.8, "magnetic_order": "none", "dimensions_of_bonding": 3, "is_polar": true, "nearest_neighbours_Å": {"Cd–Se": 2.56, "In–Se": 2.61}, "neighbours": {"Cd": "4 Se at 2.56 to 2.69 Å [CdSe₄ tetrahedron, angles 103 to 125°]", "In1 and In2": "4 Se at 2.61 Å [InSe₄ tetrahedron]", "Se1 and Se2": "1 In at 2.61 Å and 3 Cd at 2.67 to 2.69 Å", "Se3": "3 Cd at 2.56 Å", "Se4": "2 In at 2.61 Å and 1 Cd at 2.65 Å"}, "shortest_distances_of_other_pairs_Å": {"Cd–Cd": 3.87}, "lowest_mixture_of_other_formulas": [{"formula": "CdIn2Se4", "space_group": "I-4", "share_of_atoms": 0.636, "formation_energy_eV_per_atom": -0.714, "structure_is_from": "the Materials Project"}, {"formula": "CdSe", "space_group": "P6_3mc", "share_of_atoms": 0.364, "formation_energy_eV_per_atom": -0.726, "structure_is_from": "the Materials Project"}], "energy_above_that_mixture_meV_per_atom": 21}, "notes_on_the_results": {"notes": ["Through its 4 Se, Cd shares corners with 6 Cd (Cd–Se–Cd 98 to 111°) and 4 In. Through its 4 Se, each In shares corners with 6 Cd and 3 In (In–Se–In 108°).", "No moments survive from a start with parallel spins.", "The band gap is direct, at Γ."], "on_the_method": {"known_error": "On compounds with a large volume per atom in our tests, it missed measured formation enthalpies by 0.06 eV per atom and volumes by 1.7% on average. Its competing phases and elements may have used any of our builds. Put on one zero, their energies agreed within 0.13 meV per atom in nine of ten, but about one magnetic run in fifty ended in another state."}}, "run_times": {"relaxation_and_ground_state": ["The learned potential PET-MAD, first guess at the structure, which DFT may not use (11 atoms): 10 s on 4 vCPUs (AMD EPYC).", "r²SCAN+rVV10 single point, 2 runs (11 atoms): 16 s (3×3×3 k-mesh, spin-polarised) and 18 s (5×5×5 k-mesh) on 4 vCPUs.", "r²SCAN+rVV10 relaxation (11 atoms, 3×3×3 k-mesh, 6 steps): 13 s on 4 vCPUs (AMD EPYC 9R45).", "r²SCAN+rVV10 single point with band energies, 2 runs (11 atoms, 50 k-points): 27 s (bands at 3 k-points) and 40 s (bands at 50 k-points) on 4 vCPUs (Intel Xeon).", "Together these used 8.3 vCPU-minutes."]}}